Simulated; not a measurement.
{"property": "core-level binding energies and their shifts (XPS)", "surface": "hydroxylated α-Al₂O₃(0001), with 15.3 bridging OH per nm²", "species": "HI (hydrogen iodide), after a reaction on the surface. It is split into I (with no bond to the surface) and H (bonded to the surface's O). Within the adsorbate 1 I–H bond opened.", "structure_from": "r²SCAN+rVV10 in our DFT code relaxed it, after a search with a learned potential. That search was for the whole adsorbate and met this product on the way, so other products may lie lower, and the barrier to it wasn't calculated. In that functional it lies at -1.24 eV from the clean slab and the free adsorbate.", "series": ["Core levels of the products of the adsorption of the hydrogen halides on hydroxylated α-Al₂O₃(0001), with 15.3 bridging OH per nm², changing the halogen", "Core levels of the products of the adsorption of HI on hydroxylated crystalline oxides, changing the oxide", "Core levels of the products of the adsorption of HI on the metals, nitrides and oxides that meet in selective deposition, changing the surface", "Core levels of the products of the adsorption of HI on α-Al₂O₃(0001), changing how the surface is ended"], "slab": "The slab was cut from the bulk crystal, with 4 Al–O₃–Al layers, of which the lowest is held. Each outer Al was replaced by three H. Its back is bare and relaxed. Here its cell has 49 Al, 84 O, 22 H and I in all, on 1.37 nm², which makes 0.73 of the added species per nm².", "definition": "A binding energy is the energy that takes one electron out of that atom's core shell, with the other electrons relaxed and the nuclei held, as in the main line of an X-ray photoelectron spectrum (XPS). It counts from the clean face's vacuum level, with the substrate's own lines held where they are on the clean face, as spectra are aligned in practice. A measured spectrum counts from the sample's Fermi level, and so lies several eV lower, so it's the distances between the lines here, the substrate's included, that compare with one. A shift is this line less the other, so that a positive one is a higher binding energy. Its initial-state part is the change in the depth of the shell's Kohn–Sham level without a hole, and its final-state part is the rest, which is negative where the hole is better screened. Satellites, multiplets and vibrations are left out.", "method": "Plane-wave PAW DFT in VASP 6.6.1, in r²SCAN, HSE06 and PBEsol, all on that one structure, with a cutoff of 450 eV, real-space projectors, Gaussian smearing of 0.05 eV, the Γ point, and the Coulomb kernel cut off across the vacuum. The PAW files are Al_GW, O, H and I. Each energy is the difference of two self-consistent total energies, with and without the hole (ΔSCF). The hole is spherical and has no spin, and the rest of the core is frozen. The runs have no spin. The electron leaves the slab. Our own classical correction turns the thin slab, with a hole in every cell, into a thick solid with one hole. It treats the hole as a charge in a layered dielectric (after Komsa and Pasquarello, Phys. Rev. Lett. 110, 095505, 2013), whose permittivity is the slab's own answer to a field in r²SCAN. With a hole the bands' fillings are held, with few or no empty bands, so VASP's warnings of too few bands and of their order are expected. The energy is minimised until a step gains under 3 meV, or for at most 16 steps (twice, if those still gain over 30), in PBEsol from the ground state's orbitals, and then in each other functional from the last one's. That aims at the state which grows out of the ground state, though where the hole pulls an empty level down, electrons can drift into it. Charges are Bader's, from critic2, and count the hole's own. They're only a rough guide to a shift, since a hole makes its atom's basin swell, and the border between two atoms of one element moves easily. So a species' gain of Bader electrons overstates what the hole draws from the slab, most of all where its atom is bonded to the surface. A bond here is a distance within about 0.4 Å of the sum of two covalent radii.", "scale": "The calculation gives only differences, so each functional is made to match one measured line of each element, which no shift depends on: I 3d5/2 at 627.56 eV in HI gas (as given by Beach, 1985); O 1s at 539.9 eV in H2O gas (as given by Ozaki et al., 2016); Al 2p3/2 at 72.7 eV from the Fermi level in aluminium (as given by Preobrajenski et al., 2021), with HSE06 made to match r²SCAN on AlCl3 gas instead. ", "known_errors": "Our lab check was on OH, water and small molecules on oxides, half of them on TiO₂. r²SCAN missed 14 measured shifts between two lines of one element in one sample by 0.30 eV on average, or 11% of their mean size (HSE06 by 0.31 eV and PBEsol by 0.29 eV), and by 1.1 at most, and had the right sign in 14 of the 14 of 0.2 eV or more. It missed 4 distances between lines of unlike elements by 0.34 eV on average, or 0.16% (HSE06 by 0.26 eV and PBEsol by 0.53 eV), and by 0.5 at most. That met our own marks. It had no case like this one, with such a species on this sort of substrate, so these values' errors may be larger. The scale of Al is set in a metallic crystal, and carries over to other materials less well. On such scales r²SCAN's binding energies of gases were off from measurements by -0.1 to +0.1 eV for Sn, -1.2 to -0.3 eV for Ti, -1.1 to -0.3 eV for Cr, +0.3 to +0.4 eV for Fe and +0.2 to +0.9 eV for Co (at most 0.3%), and no other element was tested. A distance between such a line and another element's has that error too, and shifts between like compounds should be surer. On the molecules by which we chose the PAW files, r²SCAN's shifts differed on average from those of all-electron PySCF, whose whole core relaxes, by 0.05 eV for I (1%; 3 molecules; 0.32 eV in the final-state part alone), 0.03 eV for O (2%; 8 molecules; 0.05 eV in the final-state part alone) and 0.15 eV for Al (6%; 6 molecules; 0.09 eV in the final-state part alone). In tests on a few insulators and semiconductors, a line moved by 0.03 eV on average and 0.16 at most with the holes twice as far apart, at the same coverage (21 holes, in PBEsol); by 0.03 eV on average and 0.10 at most with a thicker slab (9 holes, in PBEsol); by 0.01 eV on average and 0.08 at most with a finer k-mesh (15 holes, in PBEsol); by 0.03 eV on average and 0.13 at most with a cutoff of 600 eV and exact projectors (9 holes, in r²SCAN). Between our thin slabs of one compound, the distance of the substrate's own lines from each other varies by up to about 0.4 eV (0.7 in SrTiO₃). No shift of a surface species from a free molecule was checked against measurements, and such a one also has the error of the face's vacuum level. The lines are for this coverage, and include the field of the species in the other cells. In three PBEsol tests outside metals, a quarter of the coverage moved a line by 0.14 to 0.37 eV, or 14 to 27% of the species' change to the vacuum level. A line also depends on its structure: bonds 0.02 Å shorter moved one molecule's Hf 4f by 0.22 eV.", "substrate": {"about": "Its own lines are of a hole on one atom near the clean slab's middle, which is only 4 Å under its outermost atoms, moved by their initial-state shifts to the mean of that element's atoms there.", "binding_energy_eV": {"Al 2p3/2": {"r²SCAN": 77.52, "HSE06": 77.42, "PBEsol": 77.28}, "O 1s": {"r²SCAN": 534.24, "HSE06": 534.16, "PBEsol": 534.34}}, "standard_deviation_of_those_atoms'_levels_in_r²SCAN_eV": {"Al": 0.13, "O": 0.04}, "electronic_permittivity_in_the_slab's_middle_in_r²SCAN": 3.1, "change_of_the_vacuum_level_from_the_clean_face's_in_r²SCAN_eV": 1.4}, "lines": [{"line": "I 3d5/2", "atom": "I1", "which_is": "I (which has no bond to the surface)", "atoms_like_it_with_itself": 1, "hydrogen_bonds": ["accepted from O, 2.65 Å from the H", "accepted from O, 2.60 Å from the H", "accepted from O, 2.19 Å from the H"], "height_over_the_clean_face's_outermost_heavy_atom_ang": 3.0, "binding_energy_eV": {"r²SCAN": 622.66, "HSE06": 622.61, "PBEsol": 622.77}, "shifts": [{"from": "free HI's I bonded to H", "eV": {"r²SCAN": -4.91, "HSE06": -4.95, "PBEsol": -4.79}, "initial-state_part_in_r²SCAN_eV": -3.21, "final-state_part_in_r²SCAN_eV": -1.7}], "in_r²SCAN": {"bader_charge_without_and_with_the_hole_e": [-0.72, 0.1], "species'_gain_of_bader_electrons_with_the_hole": 0.19, "correction_for_the_hole's_images_already_included_eV": 2.58}}, {"line": "O 1s", "atom": "O2", "which_is": "surface O bonded to 2 H and 2 Al", "atoms_like_it_with_itself": 1, "bond_lengths_ang": {"H": [1.0, 1.03], "Al": [1.9, 2.11]}, "hydrogen_bonds": ["donated to O, 1.96 Å from the H", "donated to O, 1.99 Å from the H", "donated to I, 2.19 Å from the H"], "height_over_the_clean_face's_outermost_heavy_atom_ang": 0.0, "binding_energy_eV": {"r²SCAN": 537.52, "HSE06": 537.46, "PBEsol": 537.41}, "shifts": [{"from": "the substrate's own line", "eV": {"r²SCAN": 3.28, "HSE06": 3.31, "PBEsol": 3.07}, "initial-state_part_in_r²SCAN_eV": 2.71, "final-state_part_in_r²SCAN_eV": 0.57}], "in_r²SCAN": {"bader_charge_without_and_with_the_hole_e": [-1.48, -0.96], "correction_for_the_hole's_images_already_included_eV": 2.3}}], "agreement_of_the_functionals": {"shifts_whose_sign_they_agree_on": 2, "shifts_whose_sign_they_disagree_on": 0, "their_mean_span": "0.20 eV, or 5% of the shifts' mean size"}, "clean_face's_top_atoms'_binding_energies_in_r²SCAN_eV": ["O bonded to H and 2 Al, 0.0 Å deep: 535.89", "O bonded to 4 Al, 2.2 Å deep: 534.48"], "structure": {"about": "In Å, with z along the outward normal. The atoms with lines are numbered, and the rest of the species and the slab's nearest atoms follow.", "cell_ang": [[12.576, 0.0, 0.0], [-6.288, 10.891, 0.0], [0.0, 0.0, 20.0]], "atoms": ["I1 0.00 0.00 0.00", "O2 1.15 -0.26 -2.99", "H 1.92 0.37 -3.02", "H 0.82 -0.27 -2.01", "Al 1.44 -1.88 -3.95", "Al -0.42 0.27 -4.30", "H -0.49 1.50 -2.13", "H -1.37 -0.51 -2.15", "O -0.61 1.70 -3.07", "O 2.54 -0.87 -5.15", "O 0.06 -1.34 -5.15", "O -1.51 -0.71 -3.09", "O 2.97 -2.30 -3.07", "O 0.81 1.38 -5.16", "O 3.86 0.17 -3.03", "O 2.06 2.35 -3.06", "O 0.30 -2.92 -3.02", "H 3.15 -2.14 -2.15", "H 0.60 -3.15 -2.14", "H 2.19 2.55 -2.14", "H 4.19 -0.08 -2.17", "Al 0.52 2.85 -3.90", "Al 2.33 0.76 -6.03", "Al 4.15 -1.32 -4.24"]}, "run_times": ["the ground state of a slab in VASP, in PBEsol and then r²SCAN and then HSE06, with its answer to a field (156 atoms): 1,536 s on 16 vCPUs (AMD EPYC).", "a core hole of a slab in VASP, in PBEsol and then r²SCAN and then HSE06, 2 runs (156 atoms): 877 to 1,191 s each on 16 vCPUs (AMD EPYC, Intel Xeon)."]}